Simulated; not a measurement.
{"formula": "La3ScMg4", "space_group": "P4/mmm", "property": "Bader charges", "method": {"name": "r²SCAN, with Bader's analysis of the density", "program": "our DFT code", "known_error": "In our tests on over 100 crystals, our DFT code's and VASP's mean charges of an element differed by 0.01 e in the median, and by about 0.3 e at most, in perchlorates, where our DFT code's match a calculation with all the electrons."}, "notes": ["Sites are numbered by element in the order of the structure's list, and are given only where an element's atoms differ by 0.05 e or more.", "A Bader charge is not an oxidation state: in a salt it's usually smaller, and in an alloy it also counts how the atoms share the space.", "Our own script averages the atoms' charges, and gives any maximum of the density on a bond between two like atoms of a non-metal or metalloid to those atoms.", "Electrons between the atoms, as in an electride, count as an atom's unless the density has a maximum there."], "caution": "The crystal's structure or ground state is in some doubt; see the notes after the results.", "structure": {"cell": {"a": 3.85, "c": 15.857}, "sites": [["La", "1a", 0, 0, 0], ["La", "2g", 0, 0, 0.2634], ["Sc", "1b", 0, 0, 0.5], ["Mg", "2h", 0.5, 0.5, 0.1307], ["Mg", "2h", 0.5, 0.5, 0.3972]], "relaxed_in": "r²SCAN", "starting_structure": "a calculated one from the Alexandria database"}, "values": {"mean_charges_e": {"La": 0.6, "Sc": 0.81, "Mg": -0.65}, "charges_of_unlike_sites_e": {"Mg1": -0.59, "Mg2": -0.71}, "mean_basin_volumes_Å3": {"La": 32.6, "Sc": 20.5, "Mg": 29.2}}, "ground_state": {"method": "r²SCAN", "program": "our DFT code", "energy_above_hull_meV_per_atom": 36, "magnetic_order": "ferrimagnetic", "kind_of_order_is_decided_in_this_method": false}, "notes_on_the_results": {"notes": ["The remaining notes are on the crystal's structure and ground state.", "The magnetic order is undecided, since the lowest states are too close to rank with confidence. DFT often gives a metal weak moments that the real one lacks, so this one's may not be real."]}, "run_times": {"this_property": ["Our DFT code, r²SCAN single point with Bader charges (8 atoms, 400 k-points, spin-polarised): 10 min on 4 vCPUs (AMD EPYC)."]}}